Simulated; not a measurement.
{"formula": "Nb3Al", "space_group": "Pm-3n", "property": "relaxed structure and ground state", "method": {"name": "r²SCAN+D4", "program": "dft", "in_general": "The crystal is relaxed with density functional theory in a plane-wave PAW code, using r²SCAN+D4, with spin. That is r²SCAN, a meta-GGA functional, with the D4 correction for dispersion forces. DFT starts from a learned potential's guess (PET-MAD or PET-OMat) where that lies near the starting structure, and from the starting structure too where the guess goes far. A few collinear magnetic orders are tried wherever a moment survives, and the relaxation keeps the starting symmetry unless such an order lowers it. All this is at 0 K, for perfectly ordered crystals, without zero-point energy, spin–orbit coupling or a Hubbard U. D4 adds an attraction between pairs of atoms, whose strength goes by their elements, their numbers of neighbours and their estimated charges, and a term for triples. For many elements the pairs' strength can change abruptly with the number of neighbours, which put steps of up to 40 meV per atom in the energies of their measured crystals as we scaled the cells. Such steps turned up with Be, Na, Mg, K, Ca, Cr, Mn, Fe, Co, Ni, Rb, Sr, Tc, Ru, Pd, In, Sn, Cs, Ba, Eu, Re, Os, Tl and Pb, though seldom with some of them. Smaller ones, of up to about 7 meV per atom, also turned up with some of the other elements, most often Mo and W."}, "values": {"volume_Å3_per_atom": 17.32, "density_g_per_cm3": 7.33, "formation_energy_eV_per_atom": -0.224, "band_gap_eV": 0.0, "magnetic_order": "none"}, "structure": {"cell": {"a": 5.174}, "sites": [["Nb", "6c", 0.25, 0, 0.5], ["Al", "2a", 0, 0, 0]], "relaxed_in": "r²SCAN+D4", "starting_structure": "a calculated one from the Materials Project", "before_relaxation": {"space_group": "Pm-3n", "cell": {"a": 5.207}, "sites": [["Nb", "6c", 0.25, 0, 0.5], ["Al", "2a", 0, 0, 0]]}}, "notes_on_the_results": {"notes": ["Relaxed Nb₃Al: space group Pm-3n, 8 atoms in the primitive cell, 17.32 Å³ per atom, 7.33 g/cm³", "Neighbours: Nb has 10 Nb (2 at 2.59 and 8 at 3.17 Å) and 4 Al at 2.89 Å. Al has 12 Nb at 2.89 Å [icosahedron].", "Formation energy: −0.224 eV per atom, from bcc Nb (space group Im-3m) and fcc Al (space group Fm-3m).", "Magnetism: no moments. No lower state came from starting with parallel or opposed spins. The first, coarse run had moments, which died in the relaxation.", "Band gap (r²SCAN+D4): none, so it is a metal. The density of states at the Fermi level, averaged over about 0.1 eV, is 1.63 per eV per atom."]}, "run_times": {"this_calculation": ["r²SCAN+D4 single point, 9 runs: from 6 s (8 atoms, 256 k-points, light settings) to 29 s (16 atoms, 128 k-points, spin-polarised, light settings) on 4 vCPUs (AMD EPYC), summing to 1.9 min.", "r²SCAN+D4 single point, 2 runs (16 atoms, 128 k-points, spin-polarised, light settings): 5 s each on 16 vCPUs (AMD EPYC).", "r²SCAN+D4 relaxation, 2 runs (8 atoms, 7×7×7 k-mesh, spin-polarised, 5 steps): 8 to 26 s each on 16 vCPUs.", "r²SCAN+D4 single point with band energies, 2 runs (8 atoms, 500 k-points, bands at 78 k-points): 16 to 17 s each on 4 vCPUs (AMD EPYC).", "Together these used 22 vCPU-minutes."]}}